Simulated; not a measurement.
{"material": "amorphous SiO₂/largely crystalline HfO₂ with an oxide layer of 75% Al and 25% Ho", "family": "dipole layers between amorphous silica and largely crystalline hafnia", "design": {"dopant": "Al", "codopant": "Ho", "share": 25}, "added_cations_1e14_per_cm2": {"Al": 5.44, "Ho": 1.81}, "method": "Learned potentials made this structure. NEP89 quenched the two films, and PET-MAD relaxed them, and then, with every mass set to 25 u, melted the middle of the stack at 5000 K, held it at 3200 K for 4.5 ps, cooled it to 1400 K in 9 ps and then to 100 K, and relaxed it. r²SCAN in our DFT code at 500 eV (PAW, Γ point, dipole correction) then relaxed it for up to 12 steps, towards 0.12 eV/Å. Atoms tagged 0 stayed where the potentials put them, and those tagged 2 moved as one body. The undoped stacks' and crystalline oxides' values were calculated beforehand in our DFT code, with the same PAW files. A threshold shift is the vacuum step of a blank, which is the same stack with a layer of HfO₂, less this stack's. The learned potential is poor for open 4f shells, so it melted Y in place of Ho, and only the DFT relaxation tells the two apart. There Ho is trivalent, with its 4f electrons held in the core, so their levels are left out of the gap.", "check_against_measurements": "This method missed its check: for six elements, differences between mean shifts were 0.32 V off, where 0.25 was allowed and predicting no change gives 0.44. That supports a large change's direction, and not its size. The other quantities are unchecked. Measured with Al alone, in other stacks: +40 mV for each 10¹⁴/cm² (Suarez-Segovia et al., IEEE Electron Device Letters), and +0.12 V for 0.56 nm of its oxide (Zheng et al., IEEE Transactions on Electron Devices, 2022). No measured shift was compared for Ho.", "limits": "There is no silicon channel, gate metal or fixed charge, and the layer was put at the interface by hand. The potentials have no explicit long-range electrostatics. PET-MAD's energies favour large dipoles more than r²SCAN's do, so it probably exaggerates differences between layers. The slab's free faces can set its gap. The melt's height is fixed by an assumed volume for each oxide, which the added thickness mostly repeats.", "note": "This is one small glass. Its step scatters from glass to glass by 0.6 to 1.2 V, depending on the layer, so only the mean of many is a prediction. A state's shares are as our DFT code divides it among the atoms, and another division would give other shares.", "caution": "Some of these results are doubtful; see the notes after them.", "zero_of_the_shifts": "The blank only adds HfO₂ to HfO₂, which should shift nothing, yet its vacuum step lies 0.26 ± 0.05 V from that of the stack with no layer, for an unknown cause. So the zero of these shifts is unsure by about that much, and those from the blank were mostly more negative than the measured ones.", "threshold_shift_of_all_cells_V": {"mean": 0.084, "standard_error": 0.072, "cells": 127, "mean_from_the_stack_with_no_layer": 0.348}, "r2SCAN": {"vacuum_step_hafnia_less_silica_eV": -0.264, "slab_gap_eV": 4.166, "highest_filled_state_shares": {"O": 0.96, "Si": 0.0, "Hf": 0.04, "Al": 0.0, "Ho": 0.0}, "lowest_empty_state_shares": {"O": 0.67, "Si": 0.14, "Hf": 0.08, "Al": 0.09, "Ho": 0.02}, "threshold_shift_V": -1.23, "largest_force_left_eV_per_angstrom": 0.072, "dopants": {"Al": {"effective_coordination_number": 4.02, "oxygen_bond_angstrom": 1.781, "share_of_its_oxygens_on_Si": 0.28, "share_of_its_oxygens_on_Hf": 0.67}, "Ho": {"effective_coordination_number": 5.22, "oxygen_bond_angstrom": 2.225, "share_of_its_oxygens_on_Si": 0.1, "share_of_its_oxygens_on_Hf": 0.9}}, "Si_O_Si_bridges": 43, "oxygens_on_one_Si": 10, "O_O_bonds": 0}, "HSE06_on_that_structure": {"vacuum_step_hafnia_less_silica_eV": -0.302, "slab_gap_eV": 5.121}, "structure_from_the_learned_potentials": {"cell_angstrom": [10.5, 10.5, 29.0], "elements": "O Si Si O O Si Si O O Si O O Si O O O O O Si O O O O O O O O O Si O O Si O O O Si Si O O O Si O O O Si O O Si O O Si Si Si O Si O O O O Si O O Si Si Si O Si Si O O O O Hf Hf O Hf Hf O O O Hf Hf O O O O O O O O O O Hf O O O Hf Hf Hf O O O O O O Hf O Hf O O O O O O O O O Hf Hf Hf O O O Hf O O O Hf O O Hf Hf Hf O O Hf O O Hf O O Hf O Hf Al Al O O Al O O O O Ho O O O Al Al O O O Al Ho", "tags": "10001011111010010011000010101010111011110000100001011100011010100010011012111211221212221212222112122111222112121122222121111112121121222211112211111111111111111111", "positions_angstrom": [[10.281, 0.072, 10.142], [2.773, 7.508, 6.24], [5.548, 6.995, 7.044], [3.584, 1.217, 7.985], [2.639, 1.105, 10.397], [3.217, 6.475, 8.751], [10.388, 4.929, 10.734], [2.94, 2.653, 12.419], [4.589, 9.965, 9.818], [4.655, 9.332, 12.956], [8.074, 2.382, 9.692], [2.497, 7.604, 7.84], [2.528, 1.116, 12.02], [8.548, 8.969, 6.082], [0.393, 4.509, 6.819], [10.164, 8.919, 12.22], [6.854, 7.806, 7.556], [10.115, 5.268, 9.182], [3.949, 0.901, 9.486], [6.197, 6.146, 16.219], [9.142, 8.653, 8.653], [6.147, 5.694, 6.283], [2.276, 0.732, 5.853], [8.913, 0.657, 7.62], [1.326, 4.218, 10.999], [10.33, 0.14, 5.475], [1.005, 0.741, 12.399], [8.212, 4.478, 7.526], [10.18, 10.496, 11.776], [4.796, 1.503, 5.703], [9.183, 4.036, 11.367], [2.027, 4.667, 6.773], [3.033, 6.707, 10.3], [7.099, 2.778, 12.398], [5.206, 1.913, 9.985], [0.05, 9.358, 9.073], [5.315, 3.578, 9.694], [3.579, 0.019, 12.637], [6.14, 9.916, 12.305], [1.899, 7.638, 12.409], [6.69, 4.342, 6.983], [7.545, 0.778, 5.359], [4.416, 7.71, 6.088], [2.776, 3.269, 6.363], [10.312, 0.574, 17.703], [5.593, 3.934, 8.126], [2.401, 5.958, 5.805], [9.656, 5.201, 7.634], [9.346, 6.672, 7.024], [8.828, 10.317, 17.669], [8.824, 0.057, 6.087], [2.845, 4.049, 11.568], [0.545, 7.771, 11.52], [0.834, 8.25, 9.989], [1.202, 10.078, 6.18], [2.55, 5.073, 8.261], [4.798, 6.534, 8.405], [3.308, 5.358, 12.455], [3.892, 4.031, 10.306], [6.364, 1.635, 6.116], [6.554, 4.269, 10.465], [6.475, 1.238, 7.698], [7.761, 3.314, 11.034], [3.366, 1.736, 6.47], [7.773, 1.135, 8.682], [0.888, 9.844, 7.771], [3.226, 6.889, 11.878], [8.456, 7.984, 7.348], [6.737, 3.186, 5.871], [4.437, 7.918, 12.16], [7.469, 10.427, 9.704], [1.851, 8.677, 5.587], [4.525, 3.299, 19.576], [4.621, 2.167, 23.215], [7.983, 4.618, 17.838], [6.581, 5.898, 18.519], [1.287, 8.704, 19.5], [2.87, 1.018, 23.639], [2.843, 7.366, 19.85], [9.918, 6.258, 16.028], [2.867, 10.084, 22.112], [6.373, 10.082, 22.11], [4.917, 4.016, 17.623], [4.62, 3.42, 21.633], [8.063, 3.662, 14.945], [6.372, 8.71, 23.58], [9.87, 8.709, 23.591], [8.131, 8.672, 21.629], [5.09, 0.501, 16.484], [2.868, 6.271, 23.64], [4.677, 6.695, 18.352], [4.62, 0.695, 21.824], [9.868, 4.829, 22.116], [8.12, 5.947, 21.82], [6.371, 1.018, 23.638], [6.687, 8.749, 17.205], [7.957, 8.844, 19.327], [4.62, 7.417, 23.212], [2.721, 5.969, 18.307], [1.112, 8.671, 21.629], [8.123, 3.422, 21.632], [9.872, 9.367, 19.945], [9.9, 3.79, 16.628], [5.022, 1.65, 18.632], [1.119, 0.698, 21.823], [2.867, 4.83, 22.118], [4.619, 5.944, 21.826], [1.058, 3.209, 19.57], [6.109, 4.591, 19.958], [6.372, 3.459, 23.586], [1.171, 10.162, 17.999], [8.122, 0.698, 21.82], [6.308, 9.861, 19.927], [0.94, 7.008, 18.292], [1.119, 3.42, 21.636], [2.866, 8.71, 23.58], [6.37, 6.269, 23.639], [8.122, 2.165, 23.214], [6.37, 4.831, 22.115], [9.665, 4.883, 14.608], [4.621, 8.67, 21.629], [8.498, 6.227, 13.871], [2.944, 9.936, 19.998], [7.053, 0.072, 16.341], [10.392, 1.816, 18.781], [10.173, 4.725, 19.844], [2.915, 4.631, 19.895], [8.122, 7.417, 23.211], [4.868, 8.981, 14.466], [9.866, 3.457, 23.59], [9.896, 5.547, 17.979], [1.231, 2.922, 16.13], [1.117, 7.418, 23.213], [1.465, 4.309, 17.792], [9.867, 6.266, 23.641], [9.87, 10.079, 22.114], [9.87, 1.014, 23.641], [1.118, 5.946, 21.825], [4.665, 8.384, 19.607], [6.867, 1.139, 14.472], [7.086, 2.058, 16.984], [3.356, 0.59, 18.112], [2.87, 3.46, 23.591], [1.119, 2.164, 23.218], [6.074, 10.299, 10.585], [7.581, 10.46, 13.409], [3.793, 9.106, 17.853], [0.926, 3.857, 14.446], [8.206, 3.324, 16.705], [10.348, 6.32, 11.552], [7.89, 9.403, 14.777], [0.107, 1.263, 16.247], [3.002, 2.047, 16.683], [8.066, 7.388, 15.6], [3.449, 5.941, 16.261], [2.73, 2.091, 19.481], [6.527, 7.396, 19.843], [5.213, 2.288, 16.801], [6.729, 2.846, 14.117], [8.822, 0.564, 12.38], [8.49, 7.054, 18.285], [5.35, 3.406, 15.185], [4.895, 4.917, 16.07], [4.711, 7.957, 16.305]]}, "structure_after_r2SCAN": {"cell_angstrom": [10.5, 10.5, 29.0], "elements": "O Si Si O O Si Si O O Si O O Si O O O O O Si O O O O O O O O O Si O O Si O O O Si Si O O O Si O O O Si O O Si O O Si Si Si O Si O O O O Si O O Si Si Si O Si Si O O O O Hf Hf O Hf Hf O O O Hf Hf O O O O O O O O O O Hf O O O Hf Hf Hf O O O O O O Hf O Hf O O O O O O O O O Hf Hf Hf O O O Hf O O O Hf O O Hf Hf Hf O O Hf O O Hf O O Hf O Hf Al Al O O Al O O O O Ho O O O Al Al O O O Al Ho", "tags": "10001011111010010011000010101010111011110000100001011100011010100010011012111211221212221212222112122111222112121122222121111112121121222211112211111111111111111111", "positions_angstrom": [[10.286, 0.088, 10.116], [2.773, 7.508, 6.24], [5.548, 6.995, 7.044], [3.584, 1.217, 7.985], [2.634, 1.17, 10.379], [3.217, 6.475, 8.751], [10.4, 4.956, 10.735], [2.938, 2.705, 12.413], [4.58, 9.997, 9.808], [4.648, 9.413, 12.931], [8.088, 2.384, 9.677], [2.497, 7.604, 7.84], [2.511, 1.178, 12.001], [8.548, 8.969, 6.082], [0.393, 4.509, 6.819], [10.174, 8.968, 12.208], [6.854, 7.806, 7.556], [10.115, 5.268, 9.182], [3.952, 0.94, 9.492], [6.224, 6.3, 16.162], [9.142, 8.653, 8.653], [6.147, 5.694, 6.283], [2.276, 0.732, 5.853], [8.913, 0.657, 7.62], [1.353, 4.279, 10.987], [10.33, 0.14, 5.475], [0.983, 0.813, 12.364], [8.212, 4.478, 7.526], [10.171, 10.543, 11.752], [4.796, 1.503, 5.703], [9.207, 4.041, 11.348], [2.027, 4.667, 6.773], [3.038, 6.734, 10.295], [7.079, 2.838, 12.355], [5.211, 1.946, 9.983], [0.05, 9.358, 9.073], [5.332, 3.607, 9.701], [3.55, 0.077, 12.609], [6.122, 9.997, 12.279], [1.895, 7.667, 12.4], [6.69, 4.342, 6.983], [7.545, 0.778, 5.359], [4.416, 7.71, 6.088], [2.776, 3.269, 6.363], [10.339, 0.753, 17.581], [5.593, 3.934, 8.126], [2.401, 5.958, 5.805], [9.656, 5.201, 7.634], [9.346, 6.672, 7.024], [8.857, 10.498, 17.575], [8.824, 0.057, 6.087], [2.862, 4.107, 11.577], [0.537, 7.801, 11.524], [0.831, 8.253, 9.985], [1.202, 10.078, 6.18], [2.55, 5.073, 8.261], [4.798, 6.534, 8.405], [3.336, 5.416, 12.457], [3.924, 4.082, 10.323], [6.364, 1.635, 6.116], [6.6, 4.31, 10.409], [6.475, 1.238, 7.698], [7.778, 3.339, 11.007], [3.366, 1.736, 6.47], [7.773, 1.135, 8.682], [0.888, 9.844, 7.771], [3.235, 6.942, 11.872], [8.456, 7.984, 7.348], [6.737, 3.186, 5.871], [4.432, 7.988, 12.145], [7.472, 10.417, 9.684], [1.851, 8.677, 5.587], [4.552, 3.456, 19.497], [4.658, 2.337, 23.123], [8.008, 4.785, 17.763], [6.61, 6.069, 18.453], [1.32, 8.874, 19.41], [2.906, 1.188, 23.547], [2.877, 7.535, 19.762], [9.948, 6.428, 15.95], [2.904, 10.254, 22.02], [6.41, 10.253, 22.018], [4.906, 4.179, 17.538], [4.657, 3.59, 21.541], [8.064, 3.8, 14.863], [6.409, 8.88, 23.488], [9.907, 8.879, 23.499], [8.168, 8.842, 21.536], [5.079, 0.661, 16.407], [2.905, 6.441, 23.548], [4.714, 6.853, 18.286], [4.657, 0.865, 21.732], [9.905, 4.999, 22.024], [8.157, 6.118, 21.728], [6.408, 1.188, 23.546], [6.683, 8.899, 17.136], [7.994, 9.006, 19.262], [4.657, 7.587, 23.12], [2.749, 6.145, 18.23], [1.149, 8.841, 21.536], [8.159, 3.592, 21.539], [9.912, 9.542, 19.852], [9.9, 3.955, 16.528], [5.027, 1.815, 18.541], [1.156, 0.868, 21.731], [2.904, 5.0, 22.026], [4.656, 6.115, 21.733], [1.101, 3.387, 19.484], [6.131, 4.757, 19.866], [6.408, 3.629, 23.494], [1.191, 10.34, 17.904], [8.159, 0.868, 21.728], [6.347, 10.03, 19.821], [0.959, 7.178, 18.217], [1.156, 3.59, 21.544], [2.903, 8.88, 23.488], [6.407, 6.44, 23.547], [8.159, 2.335, 23.122], [6.407, 5.001, 22.023], [9.66, 5.052, 14.543], [4.658, 8.84, 21.536], [8.462, 6.396, 13.852], [2.981, 10.105, 19.9], [7.04, 0.227, 16.291], [10.437, 2.024, 18.625], [10.206, 4.899, 19.756], [2.938, 4.794, 19.797], [8.158, 7.587, 23.119], [4.888, 9.105, 14.438], [9.903, 3.627, 23.498], [9.928, 5.712, 17.901], [1.237, 3.091, 16.051], [1.154, 7.588, 23.12], [1.476, 4.492, 17.695], [9.904, 6.436, 23.548], [9.907, 10.249, 22.022], [9.907, 1.184, 23.549], [1.154, 6.116, 21.732], [4.706, 8.552, 19.526], [6.857, 1.261, 14.414], [7.079, 2.227, 16.894], [3.36, 0.747, 18.018], [2.907, 3.63, 23.499], [1.156, 2.334, 23.126], [6.076, 10.292, 10.556], [7.562, 10.562, 13.38], [3.809, 9.256, 17.766], [0.946, 4.041, 14.373], [8.205, 3.493, 16.631], [10.336, 6.348, 11.554], [7.904, 9.528, 14.741], [0.134, 1.414, 16.113], [3.017, 2.234, 16.597], [8.089, 7.545, 15.601], [3.487, 6.129, 16.183], [2.743, 2.254, 19.383], [6.57, 7.563, 19.775], [5.185, 2.449, 16.721], [6.725, 2.968, 14.075], [8.801, 0.616, 12.317], [8.523, 7.232, 18.181], [5.345, 3.568, 15.102], [4.916, 5.081, 15.997], [4.738, 8.086, 16.263]]}, "notes_on_the_results": {"known_limit": "Where our DFT code holds a lanthanide's 4f shell in the core, it uses pslibrary's PAW files with an added f projector. That projector was set by agreement with VASP, so a repeat in VASP isn't wholly independent. "}, "run_times": ["melt and quench of 2 cells with the learned potential PET-MAD, 64 runs (164 atoms): 3,241 to 6,886 s each on 4 vCPUs (AMD EPYC, Intel Xeon).", "r²SCAN relaxation in our DFT code, 128 runs (164 atoms): 120 to 968 s each on 16 vCPUs (AMD EPYC, Intel Xeon).", "HSE06 single point in our DFT code, 4 runs (164 atoms): 566 to 756 s each on 16 vCPUs (AMD EPYC, Intel Xeon)."]}